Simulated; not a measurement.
{"formula": "BaSnO3", "space_group": "Pm-3m", "property": "core-level binding energy in X-ray photoemission", "of": {"line": "O 1s"}, "method": {"name": "HSE06 without the valence electrons' spin–orbit coupling, with a core electron taken out of one atom in a supercell of 80 atoms, and the valence electrons relaxed (ΔSCF)", "program": "dft", "known_error": "In our tests without moments, this calculation in HSE06 missed 25 measured lines of B to Ti by 0.45 eV on average, mostly on the low side."}, "notes": ["The hole leaves the supercell charged. The DFT code adds 0.46 eV for its periodic images, with the electrons' permittivity of 4.3 that it gives in r²SCAN.", "Counted from the valence band's top, an energy tells as much of that top as of the atom's charge, and a spectrum that is counted from the Fermi level would lie higher.", "The energies are the calculation's own, with no measured line to set their scale. In the supercell, the DFT code's search for a lower state of the electrons was off. Satellites, vibrations and surfaces are left out.", "The remaining notes are on the crystal's structure and ground state.", "The gap of an oxide of Zn, Cd, In or tetravalent Sn in r²SCAN is often half the real one."], "values": {"binding_energy_from_the_valence_band_top_eV": 526.37, "counted_from": "the valence band's top"}, "structure": {"cell": {"a": 4.131}, "sites": [["Ba", "1a", 0, 0, 0], ["Sn", "1b", 0.5, 0.5, 0.5], ["O", "3c", 0, 0.5, 0.5]], "relaxed_in": "r²SCAN", "starting_structure": "a measured one from the Crystallography Open Database"}, "ground_state": {"method": "r²SCAN", "program": "dft", "energy_above_hull_meV_per_atom": 0, "magnetic_order": "none"}, "notes_on_the_results": {"notes": ["The same calculation in plain r²SCAN gives 527.86 eV. Part of that difference is the core's own, and alike in all of the element's crystals."]}, "run_times": {"this_property": ["HSE06 single point (5 atoms, 128 k-points): 7 s on 16 vCPUs (AMD EPYC).", "r²SCAN DFPT permittivity and Born charges with their ground state (5 atoms, 256 k-points, 256-point k-mesh for the density and further k-points of its own for the field's response): 13 s on 4 vCPUs (AMD EPYC).", "pydefect, image-charge correction: 2 s on 4 vCPUs (AMD EPYC).", "HSE06 ΔSCF core-level binding energy from a ground state and a spin-polarised core-hole run (80 atoms, 2×2×2 k-mesh): 24 min on 32 vCPUs (AMD EPYC).", "r²SCAN single point (5 atoms, 128 k-points): 3 s on 4 vCPUs (AMD EPYC).", "r²SCAN ΔSCF core-level binding energy from a ground state and a spin-polarised core-hole run (80 atoms, 2×2×2 k-mesh): 44 s on 16 vCPUs (AMD EPYC).", "Together these used 13 vCPU-hours."]}}